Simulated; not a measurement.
{"formula": "La2ZnGa3Al4", "space_group": "P-4m2", "property": "orbital make-up of the electronic states", "method": {"name": "r²SCAN, with Löwdin's projections of the states", "program": "our DFT code", "known_error": "In our tests on 61 crystals, our DFT code and VASP agreed within 0.05 eV on a centre and 1 point on a share nine times in ten, but another choice of orbitals often changes a share by 10 to 60% of itself, and typically moves a centre by 0.1 eV, or by 0.3 for an early metal's d and 0.7 for a metal's p."}, "notes": ["Our DFT code projects the states on free atoms' orbitals, made orthogonal by Löwdin's method, and our own script averages over energy, so counts and shares are approximate.", "A shell's centre is the mean energy of the middle 80% of its filled states, over all its element's atoms, and its marks are the means around their 10% and 90% points. Its count includes its share of the bonds, so a formally empty shell has one too.", "In our tests against measurement (in arXiv:1505.05245 and arXiv:2007.11150), r²SCAN put the d states of Zn and Cd 1.6 to 3.2 eV too high.", "Energies are from the Fermi level, and states are counted down to −12 eV, or −17 for La 5d, Zn 3d, Ga 4s, Ga 4p and Al 3p. A shell may have gaps between its marks, so its centre is a mean and needn't be a level. Weight in a distant band can pull a mark far out, and the centre too.", "Densities of states are of both spins, and are converged to about 5%, except beside narrow peaks and in dips. Those at the Fermi level are averaged over about 0.1 eV, so beside a steep edge they take in its tail.", "The rest of the states lies in shells that aren't named, such as most elements' outer s, or in no orbital, as between the atoms. Most metals' empty p shells aren't projected on, so their neighbours' counts and shares take in part of that weight.", "The d shell of La is wide enough to take in part of the neighbours' states, so its weight in the filled states and at the Fermi level can be too high.", "The f shell of La is empty in the free atom, so its count is mixed in from other states, and its weight in the filled states and at the Fermi level depends much on the projection."], "structure": {"cell": {"a": 4.382, "c": 10.583}, "sites": [["La", "2g", 0, 0.5, 0.2433], ["Zn", "1a", 0, 0, 0], ["Ga", "1b", 0.5, 0.5, 0], ["Ga", "2g", 0, 0.5, 0.6351], ["Al", "1c", 0.5, 0.5, 0.5], ["Al", "1d", 0, 0, 0.5], ["Al", "2g", 0, 0.5, 0.873]], "relaxed_in": "r²SCAN", "starting_structure": "a calculated one from the Alexandria database"}, "values": {"filled_shells": {"La 5d": {"electrons_per_atom": 2.2, "centre_eV": -2.7, "lower_mark_eV": -7.1, "upper_mark_eV": -0.6}, "La 4f": {"electrons_per_atom": 0.2, "centre_eV": -1.54, "lower_mark_eV": -4.7, "upper_mark_eV": -0.1}, "Zn 3d": {"electrons_per_atom": 9.9, "centre_eV": -7.92, "lower_mark_eV": -8.2, "upper_mark_eV": -7.6}, "Ga 4s": {"electrons_per_atom": 1.0, "centre_eV": -7.39, "lower_mark_eV": -9.7, "upper_mark_eV": -3.3}, "Ga 4p": {"electrons_per_atom": 2.4, "centre_eV": -3.46, "lower_mark_eV": -7.0, "upper_mark_eV": -1.1}, "Al 3p": {"electrons_per_atom": 2.1, "centre_eV": -3.74, "lower_mark_eV": -8.4, "upper_mark_eV": -1.2}}, "states_at_the_fermi_level_per_eV_per_atom": 0.39, "mean_states_per_eV_per_atom_in_ranges_from_the_fermi_level": {"−1.5 to 0 eV": 0.28, "−0.3 to 0 eV": 0.28, "0 to 0.3 eV": 0.43, "0 to 1.5 eV": 0.64}, "shares_at_the_fermi_level_percent": {"La 5d": 34, "Al 3p": 23, "Ga 4p": 15, "La 4f": 8, "Ga 4s": 5, "the rest": 15}, "states_at_the_fermi_level_per_eV_per_atom_of_its_element": {"La 5d": 0.66, "La 4f": 0.16, "Zn 3d": 0.015, "Ga 4s": 0.064, "Ga 4p": 0.19, "Al 3p": 0.22}}, "ground_state": {"method": "r²SCAN", "program": "our DFT code", "energy_above_hull_meV_per_atom": 26, "magnetic_order": "none"}, "notes_on_the_results": {"notes": ["Within 1.5 eV of the Fermi level the density of states, per eV and atom and averaged over about 0.1 eV, is highest (1.09) at the upper end of that range. Within 1.5 eV of the Fermi level it is lowest (0.21) at −0.30 eV."]}, "run_times": {"this_property": ["Our DFT code, r²SCAN single point with density of states (10 atoms, 256 k-points, 1,575-point k-mesh for the density of states): 26 s on 16 vCPUs (AMD EPYC)."]}}